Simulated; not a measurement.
{"formula": "Li6MgBr8", "space_group": "Fm-3m", "property": "effective masses", "method": {"name": "r²SCAN without spin–orbit coupling or phonons, as the bare bands' conductivity masses, averaged over each edge's carriers at 300 K", "program": "The DFT code and BoltzTraP2 26.3.1", "known_error": "In our tests against HSE06 with spin–orbit coupling, r²SCAN's mean masses were 8% off for the electrons of 12 semiconductors and 13% off for the holes of nine, which were mostly too light."}, "notes": ["The distance to the next band is the least at one k-point, among the states within 0.1 eV of the edge.", "Spin–orbit coupling splits a degenerate valence top, and in our tests on nine cubic crystals made the holes' density-of-states mass 1.8 times lighter.", "The remaining notes are on the crystal's structure and ground state.", "The gap of a halide in r²SCAN is typically 25 to 35% too narrow, by our tests."], "structure": {"cell": {"a": 10.98}, "sites": [["Li", "24d", 0, 0.25, 0.25], ["Mg", "4a", 0, 0, 0], ["Br", "8c", 0.25, 0.25, 0.25], ["Br", "24e", 0.2433, 0, 0]], "relaxed_in": "r²SCAN", "starting_structure": "a calculated one from the Materials Project"}, "values": {"electron_mass_mₑ": 0.36, "electron_density_of_states_mass_mₑ": 0.35, "effective_density_of_conduction_states_at_300_K_per_cm3": 5.2e+18, "conduction_bottom_at": "Γ", "distance_to_the_next_conduction_band_eV": 0.75, "hole_mass_mₑ": 1.7, "hole_density_of_states_mass_mₑ": 9.1, "effective_density_of_valence_states_at_300_K_per_cm3": 6.8e+20, "valence_top_at": "Γ", "distance_to_the_next_valence_band_eV": 0.0}, "ground_state": {"method": "r²SCAN", "program": "dft", "energy_above_hull_meV_per_atom": 4, "magnetic_order": "none"}, "notes_on_the_results": {"notes": ["Three bands meet at the valence top."]}, "run_times": {"this_property": ["r²SCAN single point with band energies, 2 runs (15 atoms, 3×3×3 k-mesh): 5 s (bands at 1 k-point) and 8 s (bands at 16 k-points) on 4 vCPUs (AMD EPYC).", "r²SCAN single point with band energies, 5 runs (15 atoms, 3×3×3 k-mesh): from 8 s (bands at 84 k-points) to 19 s (bands at 320 k-points) on 16 vCPUs (AMD EPYC), summing to 58 s.", "BoltzTraP2, band interpolation and Boltzmann transport (15 atoms, 12 bands, 445 irreducible k-points): 15 s on 4 vCPUs (AMD EPYC).", "Together these used 17 vCPU-minutes."]}}